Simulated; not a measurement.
{"formula": "ScInIrO6", "space_group": "P-31c", "property": "lattice thermal conductivity", "of": {"temperature_K": 300}, "method": {"name": "the phonons' Boltzmann equation with three-phonon, four-phonon and isotope scattering but none by spins, and wave-like tunnelling between branches, on forces from r²SCAN", "program": "The DFT code, phono3py 4.13 and FourPhonon 1.3, with our own scripts for the force constants", "known_error": "In our test of r²SCAN near 300 K on 44 crystals that are bonded in three dimensions, it lay typically 13% above single crystals' measured values and 50% above polycrystals', and one in ten was off by a factor of 2. None of those was a metal or a magnet, or held hydrogen."}, "notes": ["The crystal is taken as perfectly ordered, and any mixing of its elements on one kind of site, as in a solid solution, would usually lower the conductivity, and greatly if their masses differ widely.", "The conductivity is a mean over directions, for the perfect lattice as it is at 0 K, whether or not that survives to this temperature.", "The force constants were fitted to the forces in 40 randomly displaced supercells, with Born charges found by perturbation theory with PBEsol+U, on the crystal as relaxed in that, with a U of 2.5 eV on Ir.", "The strongest bonds set the cubic forces' share, which says little of a loosely held atom.", "The carriers' medians are weighted by the heat that each mode carries, and that of the free path needn't be the product of the other two. These medians follow whichever modes still carry the heat, so more scattering can raise them.", "Branches are counted from the lowest at each wavevector.", "The phonons' mesh has 405 wavevectors, and a listed mode's share of the heat is that of all its equivalent wavevectors together. The modes nearest Γ also stand for the longer waves that the mesh misses, so their shares, and those of the lowest frequencies, depend on the mesh.", "Tunnelling between branches is in the conductivity, and is left out of the shares of the heat and of the medians.", "The heat capacity and the diffusivity too are the vibrations' alone.", "Wavevectors q are in the reciprocal axes of the conventional cell.", "The values leave out spin–orbit coupling.", "The remaining notes are on the crystal's structure and ground state.", "The magnetic orders were compared without spin–orbit coupling, which is strong on Ir, and can change which is lowest.", "r²SCAN can choose the wrong magnetic order, or give one to a crystal that really has none."], "caution": "The crystal's structure or ground state is in some doubt; see the notes after the results.", "structure": {"cell": {"a": 5.212, "c": 9.074}, "sites": [["Sc", "2c", "1/3", "2/3", 0.25], ["In", "2b", 0, 0, 0], ["Ir", "2d", "2/3", "1/3", 0.25], ["O", "12i", 0.0226, 0.3613, 0.6321]], "relaxed_in": "r²SCAN", "starting_structure": "a calculated one from the Alexandria database"}, "values": {"conductivity_W_per_m_K": 9.6, "conductivity_by_axis_W_per_m_K": {"a": 10, "b": 10, "c": 8.1}, "isotopically_pure_conductivity_W_per_m_K": 9.6, "conductivity_in_100_nm_grains_W_per_m_K": 5.5, "conductivity_by_axis_within_one_100_nm_grain_W_per_m_K": {"a": 5.7, "b": 5.7, "c": 5.1}, "frequency_below_which_heat_is_carried_in_100_nm_grains_cm-1": {"50%": 80, "90%": 219}, "percent_of_heat_by_the_lowest_three_branches_in_100_nm_grains": 62, "lattice_thermal_diffusivity_mm2_per_s": 3.6, "isochoric_heat_capacity_MJ_per_m3_K": 2.64, "heat_carriers": {"median_free_path_nm": 64, "median_speed_km_per_s": 2.9, "median_lifetime_ps": 22, "percent_of_heat_capacity_that_carries_half_the_heat": 0.84}, "frequency_below_which_heat_is_carried_cm-1": {"50%": 65, "90%": 142}, "percent_of_heat_by_frequency_cm-1": {"0 to 50": 26, "50 to 75": 39, "75 to 100": 17, "100 to 125": 5, "125 to 150": 3, "150 to 175": 2, "175 to 200": 1, "200 to 225": 1, "225 to 250": 1, "over 250": 4}, "percent_of_heat_by_branch": {"1": 24, "2": 22, "3": 30, "4": 4, "5": 5, "6": 1, "7 to 54": 13}, "modes_that_carry_the_most_heat": [{"branch": 3, "at": "q = (1/9, 0, 0)", "equivalent_wavevectors": 6, "frequency_cm-1": 53, "speed_km_per_s": 6.2, "lifetime_ps": 54, "percent_of_heat": 11.8}, {"branch": 3, "at": "q = (1/9, 0, 1/5)", "equivalent_wavevectors": 12, "frequency_cm-1": 66, "speed_km_per_s": 5.6, "lifetime_ps": 22, "percent_of_heat": 6.4}, {"branch": 1, "at": "q = (1/9, 0, 1/5)", "equivalent_wavevectors": 12, "frequency_cm-1": 31, "speed_km_per_s": 2.7, "lifetime_ps": 78, "percent_of_heat": 5.6}, {"branch": 2, "at": "q = (1/9, 0, 0)", "equivalent_wavevectors": 6, "frequency_cm-1": 28, "speed_km_per_s": 3.3, "lifetime_ps": 86, "percent_of_heat": 5.4}, {"branch": 3, "at": "q = (0, 0, 1/5)", "equivalent_wavevectors": 2, "frequency_cm-1": 38, "speed_km_per_s": 5.0, "lifetime_ps": 71, "percent_of_heat": 3.2}, {"branch": 2, "at": "q = (1/9, 0, 1/5)", "equivalent_wavevectors": 12, "frequency_cm-1": 36, "speed_km_per_s": 3.2, "lifetime_ps": 31, "percent_of_heat": 3.0}, {"branch": 1, "at": "q = (1/9, 0, 2/5)", "equivalent_wavevectors": 12, "frequency_cm-1": 47, "speed_km_per_s": 2.8, "lifetime_ps": 35, "percent_of_heat": 2.0}, {"branch": 2, "at": "q = (2/9, −1/9, 1/5)", "equivalent_wavevectors": 6, "frequency_cm-1": 52, "speed_km_per_s": 2.9, "lifetime_ps": 56, "percent_of_heat": 1.8}], "heat_capacity_weighted_anharmonic_linewidth_percent_of_frequency": 1.4, "cubic_forces_at_classical_thermal_displacements_percent_of_harmonic": 15, "four_phonon_percent_of_heat_carrying_phonons_scattering": 4, "tunnelling_percent_of_conductivity": 3}, "ground_state": {"method": "r²SCAN", "program": "dft", "energy_above_hull_meV_per_atom": 67, "magnetic_order": "antiferromagnetic", "kind_of_order_is_decided_in_this_method": false}, "notes_on_the_results": {"notes": ["The forces are those of the antiferromagnetic state that was calculated, at 0 K. Its spins then have less symmetry than the crystal, so the fit averages the force constants over their domains, and misses the harmonic forces by 1.5%. Heat that the spins carry is left out, and so is their scattering of phonons. That scattering would lower the lattice's part, above all where the spins are disordered. In our test at 300 K, MnF₂, MnO and MnTe, and NiO and Fe₂O₃ with a U, came out at 0.7 to 1.4 times their measured conductivities, but Cr₂O₃ at 3.4 times.", "The conductivity would be 4% higher without four-phonon scattering, and 1% higher in the relaxation-time approximation.", "Our own correction for the longest sound waves, which phono3py's mesh samples poorly, gives 16% of the conductivity.", "The grains' walls are taken to scatter every phonon. The conductivity in grains includes 0.32 W/(m K) of tunnelling, which was calculated again with the walls' scattering added to the modes' widths. The values by axis within one grain include tunnelling.", "Tunnelling isn't calculated again for the mean values without four-phonon scattering and with one isotope of each element, but is held at 0.32 W/(m K).", "By the fitted force constants, the lowest optical mode at Γ is 100 cm⁻¹, moving the atoms mostly perpendicular to c, with 62% of its kinetic energy on Ir, 24% on O and 14% on Sc; and the lowest mode of the waves that double the cell, at A, is 59 cm⁻¹, moving the atoms mostly perpendicular to c, with 46% of its kinetic energy on Ir, 23% on In, 21% on O and 10% on Sc. A mode can be low because its atoms are heavy, so these shares needn't show which atom is held most loosely.", "A separate calculation of its harmonic spectrum, by frozen waves, found no imaginary mode at its own wavevectors.", "The remaining notes are on the crystal's structure and ground state.", "The magnetic order is undecided, since the states that were compared may fill their orbitals differently.", "Without a U, the gap in r²SCAN of a compound with moments on an open d shell can be several times too narrow."]}, "run_times": {"this_property": ["Drawing of randomly displaced supercells: 3 s on 4 vCPUs (AMD EPYC).", "r²SCAN single point, 44 runs (spin-polarised): from 29 s (144 atoms, 4 k-points) to 3.4 min (180 atoms, 2×2×2 k-mesh) on 16 vCPUs, summing to 50 min.", "PBEsol+U single point, 6 runs (36 atoms, 24 k-points, spin-polarised): 17 to 39 s each on 4 vCPUs (AMD EPYC), summing to 2.9 min.", "PBEsol+U single point, 2 runs (36 atoms, spin-polarised): 23 s (96 k-points) and 50 s (90 k-points) on 16 vCPUs.", "PBEsol+U search for the lowest filling of the orbitals (36 atoms, 12 k-points, spin-polarised, light settings): 10 s on 4 vCPUs (AMD EPYC).", "PBEsol+U relaxation (36 atoms, 54 k-points, spin-polarised, 5 steps): 47 s on 16 vCPUs (Intel Xeon).", "PBEsol+U single point with band energies, 2 runs (36 atoms, 90 k-points, spin-polarised): 30 s (bands at 28 k-points) and 48 s (bands at 114 k-points) on 16 vCPUs (AMD EPYC).", "PBEsol+U DFPT permittivity and Born charges with their ground state (36 atoms, 90 k-points, further k-points of its own for the field's response, spin-polarised): 6.1 min on 16 vCPUs (AMD EPYC).", "phono3py and FourPhonon, phonon Boltzmann transport with three-phonon scattering and randomly sampled four-phonon processes, after a fit of force constants to given forces (18 atoms, 405 three-phonon q-points): 3.4 min on 16 vCPUs (AMD EPYC).", "Together these used 17 vCPU-hours."]}}